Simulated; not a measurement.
{"reaction": "Ru(allyl)2(cod) + H2 → Ru(allyl)H(cod) + propene", "what": "Exchange of allyl in bis(allyl)(1,5-cyclooctadiene)ruthenium with H2, in the gas", "ligands": {"allyl": "allyl", "cod": "1,5-cyclooctadiene"}, "about": "Each species is calculated as one uncharged molecule in vacuum, in its lowest form found, whatever its form in a real solid, liquid or vapour. Molecules are chosen to fill series, and some have never been made.", "method": {"program": "The DFT code, in Gaussian basis sets, with all electrons and scalar relativity (X2C).", "structures": "Shapes, conformers and spins were searched with the learned potential OrbMol-v2. The lowest few of each spin were then relaxed in PBE0-D3(BJ), which also gave the harmonic vibrations. That used x2c-TZVPPall on C and H, and the energies' basis on other atoms.", "energies": "Single points on those structures, each with a search for lower electronic states, in x2c-TZVPPall (quadruple zeta from K on) with added diffuse functions, and with no counterpoise correction. Open shells are unrestricted, and so is a singlet where that lowers it. Each species has the spin that is lowest in ωB97M-V, which is the main method. ωB97M(2) is a double hybrid. Its second-order term can fail badly for a partly filled d shell, above all in the first row.", "CCSD(T)": "On restricted Hartree–Fock orbitals, in x2c-TZVPPall, plus MP2's change on going to x2c-QZVPPall with added diffuse functions. Hf to Hg instead have cc-pwCVTZ-PP and cc-pwCVQZ-PP, with core potentials. The valence is correlated, with any shells just under it, and the rest is frozen. It isn't extrapolated to a complete basis.", "thermal_terms": "An ideal gas at 1 bar, of rigid rotors with PBE0-D3(BJ)'s unscaled harmonic vibrations. The entropy of modes under about 100 cm⁻¹ is damped by Grimme's formula. Only one conformer counts, so entropies and free energies of floppy molecules are rough. All the methods share these terms, and the spin–orbit shift.", "charges_and_bond_orders": "Intrinsic charges and spin populations come from the DFT code's own form of intrinsic atomic orbitals, and bond orders are Wiberg–Mayer indices in similar orbitals.", "spin_orbit_coupling": "Its shift is that of self-consistent two-component PBE0, in a triple-zeta basis with spin–orbit core potentials on heavy atoms. A light degenerate radical has its first-order lowering instead, and a free F, Cl or Br atom has its hydride's shift plus that lowering (an atom's from the DFT code's built-in PBE atom)."}, "check_against_measurements": "This reaction counts as unchecked, as the check had too few cases like it. On 30 measured exchange enthalpies (nearly all the mean, per ligand, of replacing all of a centre's halides, methyls or hydrides with HF or water), ωB97M-V is off by a mean of 5 kJ/mol (11%), and passes the marks that were set beforehand.", "check_of_the_search": "Of 139 random reactions that were searched again, with 2.5 times the effort and other random starts, 0 of 263 species and 2 of 32 saddles came out over 4 kJ/mol lower. The largest fall in a barrier was 41 kJ/mol (13%). The reaction enthalpies moved by a mean of 0.1 kJ/mol (0.04%). That leaves out 1 whose repeat hadn't ended.", "doubts": ["Some of these results are doubtful; see the notes after them."], "products_less_reactants": {"enthalpy_at_298_K_kJ_per_mol": {"ωB97M-V": 57.4, "PBE0-D3(BJ)": 50.1, "r²SCAN-D4": 55.0, "ωB97M(2)": 86.3, "CCSD(T)": 73.2}, "agreement": "The 5 values agree on its sign. They span 36 kJ/mol, or 63% of ωB97M-V's.", "its_parts_kJ_per_mol": {"ωB97M-V electronic energy": 51.0, "spin–orbit shift": -0.1, "PBE0-D3(BJ) zero-point energy": 8.4, "heating to 298 K": -1.9}, "PBE0-D3(BJ)_entropy_at_298_K_J_per_mol_K": 102, "ωB97M-V_Gibbs_energy_at_1_bar_kJ_per_mol": {"298 K": 27, "500 K": 8, "700 K": -9}, "D3(BJ)_dispersion's_part_of_PBE0's_value_kJ_per_mol": 29.3}, "barrier": {"path": "One step, in the reactant's spin, in which one molecule of the co-reactant binds to the centre, and passes a hydrogen to the leaving ligand's donor atom. No other mechanism was searched, and one may be faster. Oxidative addition followed by reductive elimination, a common path on a centre with d electrons to spare, wasn't searched.", "search": "It's the lowest found in 32 tries with the learned potential OrbMol-v2, refined in PBE0-D3(BJ). It was followed downhill to both sides in PBE0-D3(BJ) too.", "check_against_measurements": "This kind of step is unchecked, as the check had no such case. A check on 9 measured activation energies (of β-hydride elimination from alkyls of B, Al and Ga, and of the decay of SiH4, Si2H6 and GeH4) missed its marks, as only 5 gave a saddle in PBE0. With ωB97M-V added for such saddles, 9 of the same cases give one, and ωB97M-V is off by a mean of 10 kJ/mol (6.3%), and most on Si2H6, whose saddle lies under its products. Its changes between like molecules are 83% off, and too few are clear for a verdict.", "from_the_separate_reactants_to_the_saddle_without_tunnelling": {"enthalpy_at_298_K_kJ_per_mol": {"ωB97M-V": 111.2, "PBE0-D3(BJ)": 104.3, "r²SCAN-D4": 108.2, "ωB97M(2)": 128.4, "CCSD(T)": 118.4}, "agreement": "The 5 values agree on its sign. They span 24 kJ/mol, or 22% of ωB97M-V's.", "its_parts_kJ_per_mol": {"ωB97M-V electronic energy": 105.5, "spin–orbit shift": 0.1, "PBE0-D3(BJ) zero-point energy": 10.3, "heating to 298 K": -4.7}, "PBE0-D3(BJ)_entropy_at_298_K_J_per_mol_K": -93, "ωB97M-V_Gibbs_energy_at_1_bar_kJ_per_mol": {"298 K": 139, "500 K": 161, "700 K": 184}, "D3(BJ)_dispersion's_part_of_PBE0's_value_kJ_per_mol": 3.1}, "saddle_in_PBE0-D3(BJ)": {"imaginary_wavenumber_cm⁻¹": 662, "breaking": [{"bond": "H–H", "length_Å": 1.908, "order": 0.07}, {"bond": "Ru–C", "length_Å": 2.222, "order": 0.33}], "forming": [{"bond": "C–H", "length_Å": 1.631, "order": 0.37}, {"bond": "Ru–H", "length_Å": 1.589, "order": 0.7}], "moving_hydrogen's_intrinsic_charge_e": 0.03, "centre's_intrinsic_charge_e": 0.65, "atoms_Å": "Ru 0.000 0.000 0.000; C 0.525 -0.665 2.024; C 1.387 -1.240 1.072; C 0.849 -2.045 0.051; H 0.936 0.066 2.712; H -0.318 -1.226 2.404; H 2.410 -0.886 0.989; H 0.023 -2.710 0.268; H 1.498 -2.360 -0.758; C 0.109 2.175 0.441; C 1.410 1.632 0.195; C 1.737 1.045 -1.027; H -0.388 2.730 -0.346; H -0.055 2.598 1.427; H 2.079 1.512 1.041; H 1.319 1.412 -1.956; H 2.697 0.550 -1.118; C -2.668 1.078 -1.580; C -3.529 0.586 -0.423; C -3.854 -0.859 -0.261; C -3.623 -1.890 -1.064; C -2.940 -1.892 -2.396; C -1.415 -1.923 -2.321; C -0.696 -0.621 -2.045; C -1.224 0.638 -1.751; H -2.636 2.167 -1.470; H -3.195 0.915 -2.525; H -3.063 0.911 0.513; H -4.477 1.137 -0.471; H -4.349 -1.081 0.682; H -3.934 -2.867 -0.702; H -3.258 -1.050 -3.010; H -3.257 -2.788 -2.936; H -1.049 -2.251 -3.301; H -1.102 -2.701 -1.622; H 0.253 -0.586 -2.569; H -0.638 1.459 -2.155; H -1.296 -0.831 0.389; H -1.000 1.019 0.747"}}, "rates": {"method": "Transition-state theory for this one path, with no tunnelling or recrossing, for a free precursor molecule in 100 Pa of the co-reactant. It's capped where the step or its reverse would outrun the collisions of hard spheres 5 Å across. Oxidative addition followed by reductive elimination, a common path on a centre with d electrons to spare, wasn't searched. It's the forward rate alone, in the high-pressure limit, so a small molecule at a reactor's pressure can be far slower, and a surface far faster. The rates aren't checked against measurements, and an error of 10 kJ/mol changes one 8-fold at 300 °C. The methods share their entropies, whose error can be tenfold too, and isn't in the spread.", "200 °C": {"log10_of_the_rate_per_s": {"ωB97M-V": -7.4, "PBE0-D3(BJ)": -6.7, "r²SCAN-D4": -7.1, "ωB97M(2)": -9.3, "CCSD(T)": -8.2}, "spread_across_methods_in_powers_of_ten": 2.7, "in_ωB97M-V": {"set_by": "the saddle", "ΔH_kJ_per_mol": 109, "log10_of_the_prefactor_of_exp(−ΔH/RT)_per_s": 4.6}}, "300 °C": {"log10_of_the_rate_per_s": {"ωB97M-V": -5.3, "PBE0-D3(BJ)": -4.7, "r²SCAN-D4": -5.1, "ωB97M(2)": -6.9, "CCSD(T)": -6.0}, "spread_across_methods_in_powers_of_ten": 2.2, "in_ωB97M-V": {"set_by": "the saddle", "ΔH_kJ_per_mol": 108, "log10_of_the_prefactor_of_exp(−ΔH/RT)_per_s": 4.5}}, "400 °C": {"log10_of_the_rate_per_s": {"ωB97M-V": -3.9, "PBE0-D3(BJ)": -3.3, "r²SCAN-D4": -3.6, "ωB97M(2)": -5.2, "CCSD(T)": -4.4}, "spread_across_methods_in_powers_of_ten": 1.9, "in_ωB97M-V": {"set_by": "the saddle", "ΔH_kJ_per_mol": 107, "log10_of_the_prefactor_of_exp(−ΔH/RT)_per_s": 4.4}}}, "species": [{"species": "Ru(allyl)2(cod)", "name": "bis(allyl)(1,5-cyclooctadiene)ruthenium", "formula": "C14H22Ru", "spin": "singlet", "spins_tried": ["singlet", "triplet", "quintet"], "starts_relaxed": {"by the learned potential": 62, "by DFT, until clearly higher": 6}, "in_PBE0-D3(BJ)": {"bonds_to_the_centre": [{"ligand": "allyl", "count": 2, "binds": "by 3 of its 3 possible donor atoms", "distances_Å": {"Ru–C": [2.168, 2.202, 2.249]}, "sum_of_those_bonds'_orders": 1.2, "ligand's_intrinsic_charge_e": -0.25}, {"ligand": "cod", "count": 1, "binds": "by 4 of its 4 possible donor atoms", "distances_Å": {"Ru–C": [2.189, 2.19, 2.194, 2.195]}, "sum_of_those_bonds'_orders": 1.79, "ligand's_intrinsic_charge_e": -0.28}], "angles_degrees": {"allyl–Ru–allyl": [106], "allyl–Ru–cod": [127]}, "centre's_charge_e": {"intrinsic": 0.79, "Bader": 0.73}, "dipole_moment_D": 0.2, "highest_filled_level_eV": -6.08, "orbital_gap_eV": 5.86, "zero_point_energy_kJ_per_mol": 861.6, "entropy_at_298_K_J_per_mol_K": 477, "strongest_harmonic_infrared_bands_[cm⁻¹,km/mol]": [[3009, 116], [3064, 96], [3100, 56], [3153, 45], [3165, 94]], "atoms_Å": "Ru 0.000 0.000 0.000; C 0.279 -0.864 2.007; C 1.277 -1.337 1.134; C 0.953 -2.037 -0.038; H 0.585 -0.213 2.819; H -0.595 -1.464 2.225; H 2.284 -0.947 1.237; H 0.149 -2.758 -0.049; H 1.746 -2.222 -0.754; C 0.034 2.129 0.723; C 1.324 1.579 0.671; C 1.856 1.062 -0.525; H -0.341 2.740 -0.086; H -0.386 2.348 1.697; H 1.813 1.328 1.607; H 1.686 1.565 -1.469; H 2.798 0.527 -0.471; C -2.267 1.277 -1.759; C -2.847 1.140 -0.351; C -2.138 0.094 0.465; C -1.844 -1.190 -0.010; C -2.252 -1.700 -1.377; C -1.156 -1.514 -2.427; C -0.286 -0.320 -2.147; C -0.789 0.944 -1.817; H -2.411 2.300 -2.112; H -2.811 0.646 -2.465; H -2.758 2.095 0.170; H -3.921 0.916 -0.395; H -2.246 0.211 1.538; H -1.746 -1.968 0.739; H -3.175 -1.208 -1.690; H -2.500 -2.761 -1.298; H -1.592 -1.432 -3.432; H -0.520 -2.401 -2.446; H 0.692 -0.356 -2.616; H -0.157 1.791 -2.059"}}, {"species": "H2", "name": "hydrogen", "formula": "H2", "smiles": "[H][H]", "spin": "singlet"}, {"species": "Ru(allyl)H(cod)", "name": "(allyl)(1,5-cyclooctadiene)hydridoruthenium", "formula": "C11H18Ru", "spin": "singlet", "spins_tried": ["singlet", "triplet", "quintet"], "starts_relaxed": {"by the learned potential": 62, "by DFT, until clearly higher": 7}, "in_PBE0-D3(BJ)": {"bonds_to_the_centre": [{"ligand": "allyl", "count": 1, "binds": "by 3 of its 3 possible donor atoms", "distances_Å": {"Ru–C": [2.135, 2.16, 2.162]}, "sum_of_those_bonds'_orders": 1.34, "ligand's_intrinsic_charge_e": -0.38}, {"ligand": "H", "count": 1, "distances_Å": {"Ru–H": 1.536}, "bond_order": 0.88, "relaxed_force_constant_N_per_m": 298, "ligand's_intrinsic_charge_e": -0.01}, {"ligand": "cod", "count": 1, "binds": "by 4 of its 4 possible donor atoms", "distances_Å": {"Ru–C": [2.166, 2.183, 2.204, 2.224]}, "sum_of_those_bonds'_orders": 1.75, "ligand's_intrinsic_charge_e": -0.21}], "angles_degrees": {"H–Ru–allyl": [93], "H–Ru–cod": [90], "allyl–Ru–cod": [177]}, "centre's_charge_e": {"intrinsic": 0.6, "Bader": 0.64}, "dipole_moment_D": 1.16, "highest_filled_level_eV": -5.65, "orbital_gap_eV": 4.24, "zero_point_energy_kJ_per_mol": 687.0, "entropy_at_298_K_J_per_mol_K": 445, "strongest_harmonic_infrared_bands_[cm⁻¹,km/mol]": [[523, 40], [3015, 90], [3069, 86], [3101, 36], [3211, 32]], "atoms_Å": "Ru 0.000 0.000 0.000; C -0.956 -1.405 -1.334; C -1.914 -0.521 -0.787; C -2.048 -0.338 0.605; H -0.816 -1.436 -2.408; H -0.756 -2.351 -0.829; H -2.365 0.217 -1.443; H -2.718 0.424 0.982; H -1.919 -1.194 1.271; H -0.171 1.189 -0.957; C 2.594 -0.933 1.123; C 2.214 0.165 2.126; C 0.814 0.692 1.904; C 0.513 1.814 1.142; C 1.528 2.639 0.403; C 2.542 1.798 -0.387; C 1.964 0.505 -0.913; C 2.027 -0.717 -0.257; H 3.685 -1.043 1.075; H 2.219 -1.893 1.491; H 2.931 0.986 2.084; H 2.285 -0.240 3.137; H 0.075 0.386 2.641; H -0.426 2.320 1.342; H 2.055 3.308 1.096; H 0.986 3.286 -0.290; H 3.419 1.584 0.225; H 2.907 2.389 -1.230; H 1.821 0.466 -1.987; H 1.974 -1.613 -0.870"}}, {"species": "propene", "name": "propene", "formula": "C3H6", "smiles": "C=CC", "spin": "singlet"}], "notes_on_the_results": {"doubts": ["By the learned potential, Ru(allyl)H(cod) has a rearranged form, with 1 C–H bond formed, that is about 14 kJ/mol lower. The values are for the intact form."]}, "run_times": ["search over shapes, conformers and spins, with the learned potential OrbMol-v2, 4 runs (2 to 37 atoms): 10 to 519 s each on 4 vCPUs (AMD EPYC).", "PBE0-D3(BJ) relaxations and vibrations, in the DFT code, 2 runs (30 to 37 atoms): 864 to 894 s each on 16 vCPUs (AMD EPYC).", "single points in four functionals, with PBE0's charges and bond orders, in the DFT code, 3 runs (30 to 39 atoms): 323 to 396 s each on 16 vCPUs (AMD EPYC).", "PBE0-D3(BJ) relaxations and vibrations, in the DFT code, 2 runs (2 to 9 atoms): 3 to 12 s each on 4 vCPUs (AMD EPYC).", "single points in four functionals, with PBE0's charges and bond orders, in the DFT code, 2 runs (2 to 9 atoms): 10 to 27 s each on 4 vCPUs (AMD EPYC).", "PBE0 single points without and with spin–orbit coupling, in the DFT code, 2 runs (37 to 39 atoms): 32 to 54 s each on 16 vCPUs (AMD EPYC).", "CCSD(T) in a triple-zeta basis, and MP2 in a quadruple-zeta one, in the DFT code, 3 runs (30 to 39 atoms): 75 to 197 s each on one H200.", "PBE0 single points without and with spin–orbit coupling, in the DFT code, 2 runs (2 to 9 atoms): 3 to 4 s each on 4 vCPUs (AMD EPYC).", "CCSD(T) in a triple-zeta basis, and MP2 in a quadruple-zeta one, in the DFT code (2 atoms): 3 s on 4 vCPUs (AMD EPYC).", "PBE0 single points without and with spin–orbit coupling, in the DFT code (30 atoms): 56 s on 8 vCPUs (AMD EPYC).", "CCSD(T) in a triple-zeta basis, and MP2 in a quadruple-zeta one, in the DFT code (9 atoms): 7 s on 8 vCPUs (AMD EPYC).", "search for the saddle point, with the learned potential OrbMol-v2 (39 atoms): 1,386 s on 4 vCPUs (AMD EPYC).", "PBE0-D3(BJ) saddle search and vibrations, in the DFT code (39 atoms): 760 s on 16 vCPUs (AMD EPYC)."]}